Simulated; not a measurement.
{"formula": "Ca5(BO3)3F", "space_group": "Cm", "property": "point defect", "of": {"defect": "Cr on Ca's site", "site_is_one_of": [["Ca", "2a", 0, 0, 0], ["Ca", "4b", 0.112, 0.3824, 0.2933], ["Ca", "4b", 0.235, 0.1783, 0.6357]]}, "method": {"name": "r²SCAN supercell at one k-point, searched from several starting structures in PBEsol, corrected for its size, and set against HSE06's band edges", "program": "VASP 6.6.1, with our DFT code for the band edges and the permittivity, and pydefect 0.10.1 for the correction", "known_error": "Twenty-nine levels of Ti to Cu, nearly all in tetrahedral semiconductors, were 0.2 eV from measured ones on average, but both in gaps of over 3.5 eV were 0.8 too high; formation energies were 0.5 eV off for Schottky and Frenkel pairs, nearly all in halides, and a like calculation of neutral oxygen vacancies was 0.8 eV off."}, "notes": ["Charges from +4 to −2 were calculated, in a supercell of 72 atoms whose images lie 9.7 Å apart. There, at one mean-value k-point, away from Γ, VASP relaxed 43 defect structures with PBEsol, and then, with r²SCAN, the best at each charge that the defect held. A relaxation stops, often at its first step in the second functional, once it is predicted to gain under 4 meV more in the first or 8 meV in the second, and that gain is counted. One that runs out of steps may have up to 50 meV left. The size correction (after Kumagai and Oba) uses a static permittivity of 7.2 to 14.9 by axis.", "Only the nearest neighbours are listed, so longer bonds may be left out.", "The remaining notes are on the crystal's structure and ground state.", "The gap in r²SCAN is typically 20 to 30% too narrow, by our tests."], "caution": "Some of these results are doubtful; see the notes after them.", "values": {"stable_charges": null, "transition_levels": null, "formation_energy_with_fermi_level_at_valence_band_top_eV": null, "formation_energy_with_fermi_level_in_mid_gap_eV": null}, "structure": {"cell": {"a": 8.122, "b": 16.041, "c": 3.534, "beta": 100.77}, "sites": [["Ca", "2a", 0, 0, 0], ["Ca", "4b", 0.112, 0.3824, 0.2933], ["Ca", "4b", 0.235, 0.1783, 0.6357], ["B", "2a", 0.3542, 0, 0.6758], ["B", "4b", 0.4194, 0.304, 0.0495], ["O", "2a", 0.1822, 0, 0.5869], ["O", "4b", 0.0569, 0.1453, 0.06], ["O", "4b", 0.2639, 0.3272, 0.8476], ["O", "4b", 0.4321, 0.2282, 0.2368], ["O", "4b", 0.4413, 0.0742, 0.7212], ["F", "2a", 0.7952, 0, 0.3928]], "relaxed_in": "r²SCAN", "starting_structure": "a measured one from the Crystallography Open Database"}, "ground_state": {"method": "r²SCAN", "program": "our DFT code", "energy_above_hull_meV_per_atom": 4, "magnetic_order": "none"}, "notes_on_the_results": {"notes": ["The band edges are HSE06's, by our DFT code, 6.0 eV apart. Aligned by the mean electrostatic potential, HSE06's valence-band top lies 0.81 eV below r²SCAN's, and its conduction-band bottom 0.34 eV above r²SCAN's, whose gap is 4.90 eV with the supercell's settings. Unless it is said below, a deep level stays put while those edges move, so its depth changes by that edge's shift.", "The defect's levels aren't settled, since at a charge of +4, +3 and +2 a run didn't finish or didn't settle.", "The study goes on without counting those runs of the defect, so none of the numbers below is settled. That leaves no calculated state at a charge of +4 and +3, though one there may be stable. It may lie far lower, so any formation energy below may be far too high, and any charge beyond those that were calculated is a guess. As the Fermi level rises through the gap, the defect's charge goes from +2 to +1, then 0, then −1, then −2. (+2/+1) lies 0.46 eV above the valence-band top and 5.58 eV below the conduction-band bottom. (+1/0) lies 3.22 eV above the valence-band top and 2.83 eV below the conduction-band bottom. (0/−1) lies 5.16 eV above the valence-band top and 0.88 eV below the conduction-band bottom. (−1/−2) lies 5.57 eV above the valence-band top and 0.47 eV below the conduction-band bottom.", "At a charge of +2, with two unpaired electrons and 88% of the atoms' spin on one Cr, it has 4 O at 1.83 to 1.97 Å and 2 F at 2.04 to 2.08 Å, where Ca had 4 O at 2.26 to 2.38 Å and 2 F at 2.36 to 2.46 Å. At a charge of +1, with three unpaired electrons and 98% of the atoms' spin on one Cr, it has 4 O at 1.93 to 2.04 Å and 2 F at 2.08 to 2.16 Å, where Ca had 4 O at 2.26 to 2.38 Å and 2 F at 2.36 to 2.46 Å. At a charge of 0, with four unpaired electrons and 97% of the atoms' spin on one Cr, it has 4 O at 2.01 to 2.07 Å, where Ca had 4 O at 2.26 to 2.38 Å and 2 F at 2.36 to 2.46 Å (of which 2 F are now 2.89 to 3.19 Å away), and lies 0.5 Å off the site. At a charge of −1, with five unpaired electrons and 95% of the atoms' spin on one Cr, it has 4 O at 2.03 to 2.40 Å, where Ca had 4 O at 2.26 to 2.38 Å and 2 F at 2.36 to 2.46 Å (of which 2 F are now 3.40 to 3.54 Å away), and lies 1.0 Å off the site. At a charge of −2, with four unpaired electrons and 94% of the atoms' spin on one Cr, it has 4 O at 1.97 to 2.46 Å and 1 B at 2.37 Å, where Ca had 4 O at 2.26 to 2.38 Å and 2 F at 2.36 to 2.46 Å (of which 2 F are now 3.58 to 3.65 Å away), and lies 1.2 Å off the site.", "Formation energy, not settled: 0.90 eV with the Fermi level in mid-gap (−2.58 eV at the valence-band top and −0.26 eV at the conduction-band bottom), under the conditions of growth that favour the defect most, with chemical potentials, counted from the elements at 0 K, of −0.08 eV for Cr and −3.01 eV for Ca, in equilibrium with solid Ca₃(BO₃)₂ from the Materials Project, solid CrB from the Materials Project, solid Cr₂O₃ from the Materials Project and solid Ca₂B₂O₅ from the Materials Project. Where the energy is below zero, the defect would form until it had moved the Fermi level. These energies put the crystal 4 meV per atom above its competing phases of other formulas, which is within the functional's error, so it is taken as level with them, which narrows the chemical potentials' range or fixes them.", "At a charge of 0 the defect can capture a hole from the valence-band top, which frees 3.22 eV. Its luminescence isn't settled, since its levels aren't, so these numbers are only for information. The atoms then move, by 5.8 amu^½ Å in mass-weighted distance, and give 2.07 eV to phonons, so the emission peaks at 1.15 eV. Of that relaxation, 0.51 eV is the correction for the cell's size, mostly for the ions' polarisation beyond it. The motion and its forces are only those within the cell. By the forces that set off that motion, the phonons' mean energy is 60 meV, and so the Huang–Rhys factor is 35. That makes the band 0.83 eV wide at half its height in the cold, and 0.91 eV at 300 K. The two states' parabolas cross 0.16 eV up, which is the classical barrier to capture without light. Any error in HSE06's gap passes into these energies.", "At a charge of +4, +3, +2 and 0 at least one starting structure didn't settle, or rearranged the whole cell, and is left out. It didn't settle on every site, so a lower one may have been missed. Where Cr has a partly filled d or f shell, its levels are less sure, since r²SCAN misplaces such a shell."]}, "run_times": {"this_property": ["Our DFT code, r²SCAN single point (18 atoms, 48 k-points): 20 s on 4 vCPUs (Intel Xeon).", "Our DFT code, HSE06 single point with band energies (18 atoms, 24 k-points, bands at 1 k-point): 33 s on 16 vCPUs (AMD EPYC).", "Our DFT code, r²SCAN single point with band energies (18 atoms, 81 k-points, bands at 4 k-points): 35 s on 4 vCPUs (Intel Xeon).", "Our DFT code, r²SCAN DFPT Γ-point phonons, permittivity and Born charges with their ground state (18 atoms, 48 k-points, further k-points of its own for the field's response): 5 s on one H100 GPU.", "pydefect, finite-size charge corrections, 28 runs: 2 to 4 s each on 4 vCPUs, summing to 69 s.", "Its runs, timed or not, include those on the perfect crystal, and any on an element, but not those behind its hull of competing phases."]}}